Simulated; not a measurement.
{"series": "Exchange of hydroxide, oxide or water for C₆H₆O₂, to give V(V) with 1 × catecholate, at a net charge of q", "what_changes": "the net charge q, by protons", "about": "These values are gathered from the members' own records, and the series may have further members that aren't given here. A pair of members is compared in the methods that have both. The methods disagree on it if two put it in opposite orders, each by more than any stated margin, and it's otherwise too close to tell if one is within that margin. Signs are counted likewise. A percentage is null where the mean size is within the margin. Agreement between methods doesn't show that they're right.", "quantities": [{"quantity": "log₁₀ K of exchange, with 12 outer waters", "methods_and_checks": ["Single points in def2-TZVPD and SMD water, with any CCSD(T) in a local approximation (DLPNO) and near its basis limit, on B3LYP-D4's structures and vibrations of the lowest forms that a learned potential proposed, at 25 °C. Any CCSD(T) has ωB97M-V's outer waters. All methods share their arrangements, which scatter by about 6 kJ/mol a solute, so small differences between members may be chance. We found too few measured constants of this sort to check it. As a rough guide, this is the check of our binding constants. Against 553 binding constants that were measured, or follow from measured constants, ωB97M-V's values with 12 outer waters were 2.5 powers of ten off on average (50% of their mean size), with a mean error of +1.8.", {"for": ["q = +1", "q = 0"], "about": "The local approximation can err more for a metal's oxo ions than for other species. On seven such reactions it was within 0.04 eV of canonical CCSD(T) for four, and off by 1.0, 2.2 and 2.3 powers of ten for the rest, the last being for HMnO₄'s pKa with no outer waters, which it puts at −2.0 against the canonical −4.3 (about 50% off)."}], "members": [{"member": "q = +1", "note": "[VO₂(H₂O)₄]⁺ + C₆H₆O₂ ⇌ [VO(C₆H₅O₂)(OH)(H₂O)₂]⁺ + 2 H₂O.", "ωB97M-V": 2.2, "PBE0-D3(BJ)": 4.2, "r²SCAN-D4": 4.7}, {"member": "q = 0", "note": "[VO(OH)₃] + C₆H₆O₂ ⇌ [VO(C₆H₅O₂)(OH)₂] + H₂O. Its record lists a doubt.", "ωB97M-V": -0.2, "PBE0-D3(BJ)": 0.7, "r²SCAN-D4": 0.3}, {"member": "q = −1", "note": "[VO₂(OH)₂]⁻ + C₆H₆O₂ ⇌ [VO(C₆H₄O₂)(OH)₂]⁻ + H₂O. Its record lists a doubt.", "PBE0-D3(BJ)": -1.3, "r²SCAN-D4": 1.0}]}, {"quantity": "log₁₀ K of exchange, with no outer waters", "methods_and_checks": ["Single points in def2-TZVPD and SMD water, with any CCSD(T) in a local approximation (DLPNO) and near its basis limit, on B3LYP-D4's structures and vibrations of the lowest forms that a learned potential proposed, at 25 °C. Each species' form was chosen by ωB97M-V, allowing for outer waters, and so needn't be its lowest without them, or in another method. We found too few measured constants of this sort to check it. As a rough guide, this is the check of our binding constants. Against 553 binding constants that were measured, or follow from measured constants, ωB97M-V's values with no outer waters were 9.3 powers of ten off on average (185% of their mean size), with a mean error of +9.3.", "The local approximation can err more for a metal's oxo ions than for other species. On seven such reactions it was within 0.04 eV of canonical CCSD(T) for four, and off by 1.0, 2.2 and 2.3 powers of ten for the rest, the last being for HMnO₄'s pKa with no outer waters, which it puts at −2.0 against the canonical −4.3 (about 50% off)."], "members": [{"member": "q = +1", "note": "[VO₂(H₂O)₄]⁺ + C₆H₆O₂ ⇌ [VO(C₆H₅O₂)(OH)(H₂O)₂]⁺ + 2 H₂O.", "ωB97M-V": 0.5, "PBE0-D3(BJ)": 2.7, "r²SCAN-D4": 3.9, "LC-ωPBE-D3(BJ)": 0.7}, {"member": "q = 0", "note": "[VO(OH)₃] + C₆H₆O₂ ⇌ [VO(C₆H₅O₂)(OH)₂] + H₂O. Its record lists a doubt.", "ωB97M-V": -1.9, "PBE0-D3(BJ)": -1.4, "r²SCAN-D4": -1.1, "LC-ωPBE-D3(BJ)": -1.7}, {"member": "q = −1", "note": "[VO₂(OH)₂]⁻ + C₆H₆O₂ ⇌ [VO(C₆H₄O₂)(OH)₂(H₂O)]⁻. Its record lists a doubt.", "ωB97M-V": -3.6, "PBE0-D3(BJ)": -3.3, "r²SCAN-D4": 0.0}]}, {"quantity": "the product's shortest bond from the centre to that ligand, in Å", "methods_and_checks": ["B3LYP-D4 in C-PCM water, with no outer waters. Each species' form was chosen by ωB97M-V, allowing for outer waters, and so needn't be its lowest without them, or in another method."], "members": [{"member": "q = +1", "note": "In [VO(C₆H₅O₂)(OH)(H₂O)₂]⁺.", "B3LYP-D4": 1.812}, {"member": "q = 0", "note": "In [VO(C₆H₅O₂)(OH)₂].", "B3LYP-D4": 1.778}, {"member": "q = −1", "note": "In [VO(C₆H₄O₂)(OH)₂(H₂O)]⁻.", "B3LYP-D4": 1.944}]}]}